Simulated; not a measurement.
{"formula": "Sc2PuBr6", "space_group": "C2/m", "property": "band gap", "method": {"name": "HSE06, without phonons or spin–orbit coupling", "program": "dft", "known_error": "We have no test on such magnets, and in our tests on four magnetic dioxides of actinides HSE06 missed the measured gap by 0.3 eV on average."}, "notes": ["Whether the gap is direct is judged in the zone of the magnetic cell, which is twice as large as the crystal's primitive cell and folds its bands.", "Spin–orbit coupling, which is left out, splits a partly filled f shell, and may change this gap markedly.", "The remaining notes are on the crystal's structure and ground state.", "A partly filled 5f shell has several states in r²SCAN, and a calculation can end in one that is up to 0.1 eV per atom above the lowest, with another gap and another ranking of the magnetic orders.", "r²SCAN puts the filled 5f levels of plutonium too high and the empty ones too low, so the real gap may be much wider than r²SCAN's, as it was by 1.5 to 2 eV in our tests of three dioxides.", "r²SCAN+rVV10 can choose the wrong magnetic order, or give one to a crystal that really has none."], "caution": "The crystal's structure or ground state is in some doubt; see the notes after the results.", "structure": {"cell": {"a": 15.254, "b": 3.747, "c": 9.508, "beta": 111.67}, "sites": [["Sc", "4i", 0.3484, 0, 0.6948], ["Pu", "2a", 0, 0, 0], ["Br", "4i", 0.0263, 0, 0.3252], ["Br", "4i", 0.2929, 0, 0.3726], ["Br", "4i", 0.3457, 0, 0.9758]], "relaxed_in": "r²SCAN+rVV10", "starting_structure": "a calculated one from the Alexandria database"}, "values": {"band_gap_eV": 0.58, "gap_type": "indirect", "least_direct_gap_eV": 0.63, "band_gap_with_spin_orbit_eV": null}, "ground_state": {"method": "r²SCAN+rVV10", "program": "dft", "energy_above_hull_meV_per_atom": 20, "band_gap_eV": 0.34, "band_gap_with_spin_orbit_eV": 0.37, "magnetic_order": "antiferromagnetic", "kind_of_order_is_decided_in_this_method": false}, "notes_on_the_results": {"notes": ["HSE06 with spin–orbit coupling isn't set up here for magnets. The change that the coupling makes in r²SCAN+rVV10 would leave a gap of 0.62 eV, but what it does to this partly filled shell there needn't hold in HSE06.", "The remaining notes are on the crystal's structure and ground state.", "The ground state's moments on plutonium are the spins alone, without the orbital moments that spin–orbit coupling brings. The real moments on plutonium, and their order, may be quite different, or they may vanish.", "The magnetic order is undecided, since the lowest states are too close to rank with confidence.", "The gap depends on the order: in r²SCAN+rVV10 and on the same k-points, another state, with a net moment of 8.0 μB per formula unit, has a gap that is 0.13 eV narrower."]}, "run_times": {"this_property": ["HSE06 single point with band energies, 2 runs (18 atoms, 24 k-points, bands at 5 k-points, spin-polarised): 8.1 to 32 min each on 32 vCPUs (Intel Xeon).", "PBEsol+U single point, 2 runs (18 atoms, 12 k-points, spin-polarised): 2.1 to 3.1 min each on 4 vCPUs (Intel Xeon).", "PBEsol+U search for the lowest filling of the orbitals (18 atoms, 12 k-points, spin-polarised, light settings): 2.8 min on 4 vCPUs (Intel Xeon).", "Together these used 22 vCPU-hours."]}}